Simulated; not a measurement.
{"series": "Core levels of the products of the adsorption of IMe on hydroxylated crystalline oxides", "what_changes": "the oxide", "about": "These values are gathered from the members' own records, and the series may have further members that aren't given here. A pair of members is compared in the methods that have both. The methods disagree on it if two put it in opposite orders, each by more than any stated margin, and it's otherwise too close to tell if one is within that margin. Signs are counted likewise. A percentage is null where the mean size is within the margin. Agreement between methods doesn't show that they're right.", "quantities": [{"quantity": "N 1s binding energy from the clean face's vacuum level, in eV", "methods_and_checks": ["Plane-wave PAW DFT in VASP 6.6.1, as the difference of total energies with and without a core hole, corrected on a surface for the hole's periodic images. Each functional takes the same structure, which r²SCAN+rVV10 in our DFT code relaxed, mostly from a learned potential's proposal. Each element's binding energies are tied to one measured line, so the functionals' agreement on their size shows little, and it's their changes between members that test them. The runs have a frozen core, and on our test molecules r²SCAN's 2p shifts of Al, Si, P and S were on average 6 to 7% larger than all-electron PySCF's, by up to 0.6 eV, and some metals' were off by as large a share or more. A small shift whose initial- and final-state parts nearly cancel can be off by a larger one. A member with unlike atoms of an element gives the sort that its note names. Unless the quantity names an element, that atom can be of another element from one member to the next, as the one that binds comes first. Outside metals each face has its own zero, its vacuum level, so a change of binding energy between faces includes that of their potentials, and spectra wouldn't show it as it stands. Members can differ in their site and coverage, and their own records have the known errors."], "members": [{"member": "α-cristobalite SiO₂(101) with 4.9 single silanols per nm²", "note": "1s of N in C5H9N2 (which has no bond to the surface), bonded to 3 C; its sort is unchecked against measurements", "r²SCAN": 407.7, "HSE06": 407.79, "PBEsol": 407.72}, {"member": "hydroxylated anatase TiO₂(001), with 4.7 terminal OH per nm²", "note": "1s of N in C5H9N2 (which has no bond to the surface), bonded to 3 C", "r²SCAN": 407.86, "HSE06": 407.97, "PBEsol": 407.87}], "agreement": {"margin": 0.1, "all methods": {"on_each_member's_sign": {"agree": 2, "disagree": 0}, "on_each_pair's_order": {"agree": 1, "disagree": 0}}, "HSE06 against r²SCAN": {"on_each_member's_sign": {"agree": 2, "disagree": 0}, "on_each_pair's_order": {"agree": 1, "disagree": 0}, "mean_difference": 0.1, "mean_absolute_difference_as_percent_of_the_mean_size": 0.0, "mean_absolute_difference_in_changes_between_members_as_percent_of_their_mean_size": 12.5}, "PBEsol against r²SCAN": {"on_each_member's_sign": {"agree": 2, "disagree": 0}, "on_each_pair's_order": {"agree": 1, "disagree": 0}, "mean_difference": 0.015, "mean_absolute_difference_as_percent_of_the_mean_size": 0.0, "mean_absolute_difference_in_changes_between_members_as_percent_of_their_mean_size": 6.3}}}, {"quantity": "shift from free IMe's N bonded to 3 C, in eV", "methods_and_checks": ["Plane-wave PAW DFT in VASP 6.6.1, as the difference of total energies with and without a core hole, corrected on a surface for the hole's periodic images. Each functional takes the same structure, which r²SCAN+rVV10 in our DFT code relaxed, mostly from a learned potential's proposal. Each element's binding energies are tied to one measured line, so the functionals' agreement on their size shows little, and it's their changes between members that test them. The runs have a frozen core, and on our test molecules r²SCAN's 2p shifts of Al, Si, P and S were on average 6 to 7% larger than all-electron PySCF's, by up to 0.6 eV, and some metals' were off by as large a share or more. A small shift whose initial- and final-state parts nearly cancel can be off by a larger one. A member with unlike atoms of an element gives the sort that its note names. Unless the quantity names an element, that atom can be of another element from one member to the next, as the one that binds comes first. Outside metals each face has its own zero, its vacuum level, so a change of binding energy between faces includes that of their potentials, and spectra wouldn't show it as it stands. Members can differ in their site and coverage, and their own records have the known errors."], "members": [{"member": "α-cristobalite SiO₂(101) with 4.9 single silanols per nm²", "note": "1s of N in C5H9N2 (which has no bond to the surface), bonded to 3 C; counted from free IMe's N bonded to 3 C; its sort is unchecked against measurements", "r²SCAN": 1.9, "HSE06": 1.95, "PBEsol": 1.76}, {"member": "hydroxylated anatase TiO₂(001), with 4.7 terminal OH per nm²", "note": "1s of N in C5H9N2 (which has no bond to the surface), bonded to 3 C; counted from free IMe's N bonded to 3 C", "r²SCAN": 2.06, "HSE06": 2.12, "PBEsol": 1.9}], "agreement": {"margin": 0.1, "all methods": {"on_each_member's_sign": {"agree": 2, "disagree": 0}, "on_each_pair's_order": {"agree": 1, "disagree": 0}}, "HSE06 against r²SCAN": {"on_each_member's_sign": {"agree": 2, "disagree": 0}, "on_each_pair's_order": {"agree": 1, "disagree": 0}, "mean_difference": 0.055, "mean_absolute_difference_as_percent_of_the_mean_size": 2.8, "mean_absolute_difference_in_changes_between_members_as_percent_of_their_mean_size": 6.2}, "PBEsol against r²SCAN": {"on_each_member's_sign": {"agree": 2, "disagree": 0}, "on_each_pair's_order": {"agree": 1, "disagree": 0}, "mean_difference": -0.15, "mean_absolute_difference_as_percent_of_the_mean_size": 7.6, "mean_absolute_difference_in_changes_between_members_as_percent_of_their_mean_size": 12.5}}}, {"quantity": "C 1s binding energy from the clean face's vacuum level, in eV", "methods_and_checks": ["Plane-wave PAW DFT in VASP 6.6.1, as the difference of total energies with and without a core hole, corrected on a surface for the hole's periodic images. Each functional takes the same structure, which r²SCAN+rVV10 in our DFT code relaxed, mostly from a learned potential's proposal. Each element's binding energies are tied to one measured line, so the functionals' agreement on their size shows little, and it's their changes between members that test them. The runs have a frozen core, and on our test molecules r²SCAN's 2p shifts of Al, Si, P and S were on average 6 to 7% larger than all-electron PySCF's, by up to 0.6 eV, and some metals' were off by as large a share or more. A small shift whose initial- and final-state parts nearly cancel can be off by a larger one. A member with unlike atoms of an element gives the sort that its note names. Unless the quantity names an element, that atom can be of another element from one member to the next, as the one that binds comes first. Outside metals each face has its own zero, its vacuum level, so a change of binding energy between faces includes that of their potentials, and spectra wouldn't show it as it stands. Members can differ in their site and coverage, and their own records have the known errors."], "members": [{"member": "α-cristobalite SiO₂(101) with 4.9 single silanols per nm²", "note": "1s of C in C5H9N2 (which has no bond to the surface), bonded to 3 H and N; its sort is unchecked against measurements", "r²SCAN": 292.46, "HSE06": 292.5, "PBEsol": 292.35}, {"member": "hydroxylated anatase TiO₂(001), with 4.7 terminal OH per nm²", "note": "1s of C in C5H9N2 (which has no bond to the surface), bonded to 3 H and N", "r²SCAN": 292.46, "HSE06": 292.53, "PBEsol": 292.36}], "agreement": {"margin": 0.1, "all methods": {"on_each_member's_sign": {"agree": 2, "disagree": 0}, "on_each_pair's_order": {"agree": 0, "disagree": 0, "too_close_to_tell": 1}}, "HSE06 against r²SCAN": {"on_each_member's_sign": {"agree": 2, "disagree": 0}, "on_each_pair's_order": {"agree": 0, "disagree": 0, "too_close_to_tell": 1}, "mean_difference": 0.055, "mean_absolute_difference_as_percent_of_the_mean_size": 0.0, "mean_absolute_difference_in_changes_between_members_as_percent_of_their_mean_size": null}, "PBEsol against r²SCAN": {"on_each_member's_sign": {"agree": 2, "disagree": 0}, "on_each_pair's_order": {"agree": 0, "disagree": 0, "too_close_to_tell": 1}, "mean_difference": -0.105, "mean_absolute_difference_as_percent_of_the_mean_size": 0.0, "mean_absolute_difference_in_changes_between_members_as_percent_of_their_mean_size": null}}}, {"quantity": "shift from free IMe's C bonded to 3 H and N, in eV", "methods_and_checks": ["Plane-wave PAW DFT in VASP 6.6.1, as the difference of total energies with and without a core hole, corrected on a surface for the hole's periodic images. Each functional takes the same structure, which r²SCAN+rVV10 in our DFT code relaxed, mostly from a learned potential's proposal. Each element's binding energies are tied to one measured line, so the functionals' agreement on their size shows little, and it's their changes between members that test them. The runs have a frozen core, and on our test molecules r²SCAN's 2p shifts of Al, Si, P and S were on average 6 to 7% larger than all-electron PySCF's, by up to 0.6 eV, and some metals' were off by as large a share or more. A small shift whose initial- and final-state parts nearly cancel can be off by a larger one. A member with unlike atoms of an element gives the sort that its note names. Unless the quantity names an element, that atom can be of another element from one member to the next, as the one that binds comes first. Outside metals each face has its own zero, its vacuum level, so a change of binding energy between faces includes that of their potentials, and spectra wouldn't show it as it stands. Members can differ in their site and coverage, and their own records have the known errors."], "members": [{"member": "α-cristobalite SiO₂(101) with 4.9 single silanols per nm²", "note": "1s of C in C5H9N2 (which has no bond to the surface), bonded to 3 H and N; counted from free IMe's C bonded to 3 H and N; its sort is unchecked against measurements", "r²SCAN": 0.71, "HSE06": 0.73, "PBEsol": 0.62}, {"member": "hydroxylated anatase TiO₂(001), with 4.7 terminal OH per nm²", "note": "1s of C in C5H9N2 (which has no bond to the surface), bonded to 3 H and N; counted from free IMe's C bonded to 3 H and N", "r²SCAN": 0.71, "HSE06": 0.76, "PBEsol": 0.62}], "agreement": {"margin": 0.1, "all methods": {"on_each_member's_sign": {"agree": 2, "disagree": 0}, "on_each_pair's_order": {"agree": 0, "disagree": 0, "too_close_to_tell": 1}}, "HSE06 against r²SCAN": {"on_each_member's_sign": {"agree": 2, "disagree": 0}, "on_each_pair's_order": {"agree": 0, "disagree": 0, "too_close_to_tell": 1}, "mean_difference": 0.035, "mean_absolute_difference_as_percent_of_the_mean_size": 4.9, "mean_absolute_difference_in_changes_between_members_as_percent_of_their_mean_size": null}, "PBEsol against r²SCAN": {"on_each_member's_sign": {"agree": 2, "disagree": 0}, "on_each_pair's_order": {"agree": 0, "disagree": 0, "too_close_to_tell": 1}, "mean_difference": -0.09, "mean_absolute_difference_as_percent_of_the_mean_size": 12.7, "mean_absolute_difference_in_changes_between_members_as_percent_of_their_mean_size": null}}}, {"quantity": "shift from free IMe's C bonded to 2 N, in eV", "methods_and_checks": ["Plane-wave PAW DFT in VASP 6.6.1, as the difference of total energies with and without a core hole, corrected on a surface for the hole's periodic images. Each functional takes the same structure, which r²SCAN+rVV10 in our DFT code relaxed, mostly from a learned potential's proposal. Each element's binding energies are tied to one measured line, so the functionals' agreement on their size shows little, and it's their changes between members that test them. The runs have a frozen core, and on our test molecules r²SCAN's 2p shifts of Al, Si, P and S were on average 6 to 7% larger than all-electron PySCF's, by up to 0.6 eV, and some metals' were off by as large a share or more. A small shift whose initial- and final-state parts nearly cancel can be off by a larger one. A member with unlike atoms of an element gives the sort that its note names. Unless the quantity names an element, that atom can be of another element from one member to the next, as the one that binds comes first. Outside metals each face has its own zero, its vacuum level, so a change of binding energy between faces includes that of their potentials, and spectra wouldn't show it as it stands. Members can differ in their site and coverage, and their own records have the known errors."], "members": [{"member": "α-cristobalite SiO₂(101) with 4.9 single silanols per nm²", "note": "1s of C in C5H9N2 (which has no bond to the surface), bonded to H and 2 N; counted from free IMe's C bonded to 2 N; its sort is unchecked against measurements", "r²SCAN": 2.94, "HSE06": 2.9, "PBEsol": 2.73}, {"member": "hydroxylated anatase TiO₂(001), with 4.7 terminal OH per nm²", "note": "1s of C in C5H9N2 (which has no bond to the surface), bonded to H and 2 N; counted from free IMe's C bonded to 2 N", "r²SCAN": 3.39, "HSE06": 3.37, "PBEsol": 3.15}], "agreement": {"margin": 0.1, "all methods": {"on_each_member's_sign": {"agree": 2, "disagree": 0}, "on_each_pair's_order": {"agree": 1, "disagree": 0}}, "HSE06 against r²SCAN": {"on_each_member's_sign": {"agree": 2, "disagree": 0}, "on_each_pair's_order": {"agree": 1, "disagree": 0}, "mean_difference": -0.03, "mean_absolute_difference_as_percent_of_the_mean_size": 0.9, "mean_absolute_difference_in_changes_between_members_as_percent_of_their_mean_size": 4.4}, "PBEsol against r²SCAN": {"on_each_member's_sign": {"agree": 2, "disagree": 0}, "on_each_pair's_order": {"agree": 1, "disagree": 0}, "mean_difference": -0.225, "mean_absolute_difference_as_percent_of_the_mean_size": 7.1, "mean_absolute_difference_in_changes_between_members_as_percent_of_their_mean_size": 6.7}}}, {"quantity": "shift from free IMe's C bonded to H, C and N, in eV", "methods_and_checks": ["Plane-wave PAW DFT in VASP 6.6.1, as the difference of total energies with and without a core hole, corrected on a surface for the hole's periodic images. Each functional takes the same structure, which r²SCAN+rVV10 in our DFT code relaxed, mostly from a learned potential's proposal. Each element's binding energies are tied to one measured line, so the functionals' agreement on their size shows little, and it's their changes between members that test them. The runs have a frozen core, and on our test molecules r²SCAN's 2p shifts of Al, Si, P and S were on average 6 to 7% larger than all-electron PySCF's, by up to 0.6 eV, and some metals' were off by as large a share or more. A small shift whose initial- and final-state parts nearly cancel can be off by a larger one. A member with unlike atoms of an element gives the sort that its note names. Unless the quantity names an element, that atom can be of another element from one member to the next, as the one that binds comes first. Outside metals each face has its own zero, its vacuum level, so a change of binding energy between faces includes that of their potentials, and spectra wouldn't show it as it stands. Members can differ in their site and coverage, and their own records have the known errors."], "members": [{"member": "α-cristobalite SiO₂(101) with 4.9 single silanols per nm²", "note": "1s of C in C5H9N2 (which has no bond to the surface), bonded to H, C and N; counted from free IMe's C bonded to H, C and N; its sort is unchecked against measurements", "r²SCAN": 1.3, "HSE06": 1.31, "PBEsol": 1.2}, {"member": "hydroxylated anatase TiO₂(001), with 4.7 terminal OH per nm²", "note": "1s of C in C5H9N2 (which has no bond to the surface), bonded to H, C and N; counted from free IMe's C bonded to H, C and N", "r²SCAN": 1.53, "HSE06": 1.58, "PBEsol": 1.41}], "agreement": {"margin": 0.1, "all methods": {"on_each_member's_sign": {"agree": 2, "disagree": 0}, "on_each_pair's_order": {"agree": 1, "disagree": 0}}, "HSE06 against r²SCAN": {"on_each_member's_sign": {"agree": 2, "disagree": 0}, "on_each_pair's_order": {"agree": 1, "disagree": 0}, "mean_difference": 0.03, "mean_absolute_difference_as_percent_of_the_mean_size": 2.1, "mean_absolute_difference_in_changes_between_members_as_percent_of_their_mean_size": 17.4}, "PBEsol against r²SCAN": {"on_each_member's_sign": {"agree": 2, "disagree": 0}, "on_each_pair's_order": {"agree": 1, "disagree": 0}, "mean_difference": -0.11, "mean_absolute_difference_as_percent_of_the_mean_size": 7.8, "mean_absolute_difference_in_changes_between_members_as_percent_of_their_mean_size": 8.7}}}, {"quantity": "shift from the substrate's own line, of a surface atom that the species has changed, in eV", "methods_and_checks": ["Plane-wave PAW DFT in VASP 6.6.1, as the difference of total energies with and without a core hole, corrected on a surface for the hole's periodic images. Each functional takes the same structure, which r²SCAN+rVV10 in our DFT code relaxed, mostly from a learned potential's proposal. Each element's binding energies are tied to one measured line, so the functionals' agreement on their size shows little, and it's their changes between members that test them. The runs have a frozen core, and on our test molecules r²SCAN's 2p shifts of Al, Si, P and S were on average 6 to 7% larger than all-electron PySCF's, by up to 0.6 eV, and some metals' were off by as large a share or more. A small shift whose initial- and final-state parts nearly cancel can be off by a larger one. A member with unlike atoms of an element gives the sort that its note names. Unless the quantity names an element, that atom can be of another element from one member to the next, as the one that binds comes first. Outside metals each face has its own zero, its vacuum level, so a change of binding energy between faces includes that of their potentials, and spectra wouldn't show it as it stands. Members can differ in their site and coverage, and their own records have the known errors."], "members": [{"member": "α-cristobalite SiO₂(101) with 4.9 single silanols per nm²", "note": "1s of surface O bonded to Si; its sort is unchecked against measurements", "r²SCAN": -2.71, "HSE06": -2.73, "PBEsol": -2.51}, {"member": "hydroxylated anatase TiO₂(001), with 4.7 terminal OH per nm²", "note": "1s of surface O bonded to Ti", "r²SCAN": -0.57, "HSE06": -0.67, "PBEsol": -0.48}], "agreement": {"margin": 0.1, "all methods": {"on_each_member's_sign": {"agree": 2, "disagree": 0}, "on_each_pair's_order": {"agree": 1, "disagree": 0}}, "HSE06 against r²SCAN": {"on_each_member's_sign": {"agree": 2, "disagree": 0}, "on_each_pair's_order": {"agree": 1, "disagree": 0}, "mean_difference": -0.06, "mean_absolute_difference_as_percent_of_the_mean_size": 3.7, "mean_absolute_difference_in_changes_between_members_as_percent_of_their_mean_size": 3.7}, "PBEsol against r²SCAN": {"on_each_member's_sign": {"agree": 2, "disagree": 0}, "on_each_pair's_order": {"agree": 1, "disagree": 0}, "mean_difference": 0.145, "mean_absolute_difference_as_percent_of_the_mean_size": 8.8, "mean_absolute_difference_in_changes_between_members_as_percent_of_their_mean_size": 5.1}}}]}